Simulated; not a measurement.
{"formula": "Cu2FeF9", "space_group": "P-3m1", "property": "band gap", "method": {"name": "HSE06, without phonons or spin–orbit coupling", "program": "dft", "known_error": "In our tests on 44 magnetic insulators of 3d metals, HSE06 missed the measured gap, mostly an edge of absorption, by 0.7 eV on average, and was usually too wide."}, "notes": ["Whether the gap is direct is judged in the zone of the magnetic cell, which is twice as large as the crystal's primitive cell and folds its bands.", "Excitations within a partly filled d shell can absorb light far below this gap.", "The remaining notes are on the crystal's structure and ground state.", "r²SCAN+U can choose the wrong magnetic order, or give one to a crystal that really has none."], "values": {"band_gap_eV": 3.08, "gap_type": "indirect, but nearly direct", "least_direct_gap_eV": 3.1, "sizes_of_the_largest_moments_within_atomic_spheres_μB": {"Fe": 4.02, "Cu": 1.28}}, "structure": {"cell": {"a": 5.324, "c": 6.519}, "sites": [["Cu", "2d", "1/3", "2/3", 0.3369], ["Fe", "1a", 0, 0, 0], ["F", "3f", 0.5, 0, 0.5], ["F", "6i", 0.1681, 0.8319, 0.1685]], "relaxed_in": "r²SCAN+U (U = 2.5 eV on Fe)", "starting_structure": "a calculated one, made by putting other elements into a structure from the Materials Project or the Crystallography Open Database and relaxing it with the learned potential PET-OMat"}, "ground_state": {"method": "r²SCAN+U", "program": "dft", "energy_above_hull_meV_per_atom": 26, "band_gap_eV": 1.57, "magnetic_order": "antiferromagnetic"}, "run_times": {"this_property": ["HSE06 single point with band energies (24 atoms, 36 k-points, bands at 4 k-points, spin-polarised): 67 s on 16 vCPUs (AMD EPYC)."]}}